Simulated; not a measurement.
{"formula": "La2CoMnO6", "space_group": "R-3", "property": "dielectric response", "method": {"name": "PBEsol+U (U = 3.32 eV on Co and 3.9 eV on Mn) perturbation theory, at 0 K, in its magnetic order", "program": "dft", "known_error": "In our tests of PBEsol on magnetic insulators, nearly all with a U, the electronic permittivity was typically 17% above the measured one (17 crystals, whose mean errors ran from 5 to 40%), and the static one typically 15% off, mostly too high, and at worst by about 43% (19, many measured at room temperature)."}, "notes": ["The indices and the reflectance, at normal incidence, hold well below the gap and above the vibrations, and the polarisability is by Clausius and Mossotti's relation. A single permittivity is a mean over directions, and the single index and the reflectance follow from the mean electronic permittivity. The principal indices are listed lowest first, and the birefringence is their spread.", "Tensors have x along a and y in the plane of a and b, and a Born tensor is that of the atom at its site's listed position, with a row for each direction of the field.", "The listed frequencies are harmonic, at Γ and transverse, with each degenerate set given once. Stability away from Γ wasn't calculated.", "The remaining notes are on the crystal's structure and ground state.", "In our tests on oxides, the gap in r²SCAN with a U missed measured ones by 0.5 eV on average, and was about as often too wide as too narrow.", "r²SCAN+U can choose the wrong magnetic order, or give one to a crystal that really has none."], "caution": "Some of these results are doubtful; see the notes after them.", "structure": {"cell": {"a": 5.541, "c": 13.311}, "sites": [["La", "6c", 0, 0, 0.2511], ["Co", "3a", 0, 0, 0], ["Mn", "3b", 0, 0, 0.5], ["O", "18f", 0.0142, 0.444, 0.2481]], "relaxed_in": "r²SCAN+U (U = 2.3 eV on Co and 1.7 eV on Mn)", "starting_structure": "a calculated one from the Open Quantum Materials Database"}, "values": {"static_permittivity": 30.0, "electronic_permittivity": 8.69, "ionic_permittivity": 21.3, "refractive_index": 2.95, "principal_refractive_indices": [2.91, 2.966, 2.966], "birefringence": 0.056, "reflectance_below_the_gap": 0.243, "electronic_polarisability_Å3_per_formula_unit": 19.9, "static_permittivity_tensor": [[25.5, 0, 0], [0, 25.5, 0], [0, 0, 39.0]], "electronic_permittivity_tensor": [[8.8, 0, 0], [0, 8.8, 0], [0, 0, 8.47]], "born_charges_e": [{"site": "La", "mean": 4.37, "tensor": [[4.55, 0.32, 0], [-0.32, 4.55, 0], [0, 0, 4.01]]}, {"site": "Co", "mean": 2.48, "tensor": [[2.49, 0.17, 0], [-0.17, 2.49, 0], [0, 0, 2.45]]}, {"site": "Mn", "mean": 3.87, "tensor": [[3.93, 0.5, 0], [-0.5, 3.93, 0], [0, 0, 3.73]]}, {"site": "O", "mean": -2.51, "tensor": [[-2.4, -0.67, 0.52], [-0.23, -2.78, 0.35], [0.36, 0.71, -2.37]]}], "infrared_active_frequencies_cm-1": [119, 157, 238, 262, 306, 373, 398, 403, 551, 579], "permittivity_that_each_adds": [8.35, 6.05, 0.47, 0.94, 1.72, 0.25, 0.0, 1.98, 0.65, 0.89], "other_optical_frequencies_cm-1": [23, 112, 167, 278, 348, 410, 482, 582], "highest_polar_longitudinal_frequency_cm-1": 646}, "measured": ["Measured on La2CoMnO6 (monoclinic double perovskite, P21/c): electronic permittivity 3.84 (ceramic, 300 K, infrared reflectivity).", "Measured on La2CoMnO6 (monoclinic ordered double perovskite, P21/c): electronic permittivity 4.9 (ceramic, 300 K, infrared reflectivity fit).", "Measured on La2MnCoO6 (P21/c): highest zone-centre phonon 646 cm⁻¹ (polycrystal, 300 K, Raman).", "Measured on La2MnCoO6 (P21/c): highest zone-centre phonon 642 cm⁻¹ (polycrystal, 295 K, Raman).", "Measured on La2CoMnO6 (monoclinic ordered double perovskite, P21/c): static permittivity 15.84 (ceramic, 300 K, infrared reflectivity fit).", "Measured on La2CoMnO6 (monoclinic double perovskite, P21/c): static permittivity 11.8 (ceramic, 300 K, infrared reflectivity)."], "ground_state": {"method": "r²SCAN+U", "program": "dft", "energy_above_hull_meV_per_atom": 0, "magnetic_order": "ferromagnetic"}, "notes_on_the_results": {"notes": ["Perturbation theory here doesn't take r²SCAN+U with spin, so the crystal was relaxed again in PBEsol+U, with a U of 3.32 eV on Co and 3.9 eV on Mn. These results are for that crystal, and the structure that is given is the one from which it began. The new cell is 1.8% smaller, and its gap on the k-mesh is 1.09 eV.", "Of the 21.3 that the ions add to the mean permittivity, 8.35 comes from the vibration at 119 cm⁻¹ (kinetic energy 41% La, 40% O and 11% Mn), 6.05 from that at 157 cm⁻¹ (37% La, 34% O, 17% Co and 12% Mn) and 1.98 from that at 403 cm⁻¹ (50% O and 49% Mn). The polar vibrations' mean frequency, weighted by what each adds and taken over inverse squares, is 154 cm⁻¹.", "The lowest optical vibration's kinetic energy is 81% O and 19% La, and the highest one's 100% O.", "The lowest vibration at Γ, at 23 cm⁻¹, is too near zero to tell whether the crystal would distort.", "With so narrow a gap the electronic permittivity can be far off.", "The structure's symmetry forbids piezoelectricity.", "A separate calculation in HSE06, on the structure that is given, gave a mean electronic permittivity of 5.93. HSE06 was usually the nearer to measurement in our tests on magnets, so this record's electronic permittivity and indices may be too high by more than its known error says."]}, "run_times": {"this_property": ["PBEsol+U single point, 5 runs (10 atoms, spin-polarised): from 6 s (50 k-points, light settings) to 30 s (7×7×7 k-mesh) on 4 vCPUs, summing to 65 s.", "PBEsol+U search for the lowest filling of the orbitals, 2 runs (10 atoms, 3×3×3 k-mesh, spin-polarised, light settings): 5 to 30 s each on 4 vCPUs (Intel Xeon).", "PBEsol+U relaxation (10 atoms, 80 k-points, spin-polarised, 6 steps): 47 s on 4 vCPUs (AMD EPYC).", "PBEsol+U single point with band energies (10 atoms, 7×7×7 k-mesh, bands at 93 k-points, spin-polarised): 7 s on 16 vCPUs (AMD EPYC).", "PBEsol+U single point with band energies (10 atoms, 7×7×7 k-mesh, bands at 30 k-points, spin-polarised): 32 s on 4 vCPUs (Intel Xeon).", "PBEsol+U DFPT Γ-point phonons, permittivity and Born charges with their ground state (10 atoms, 6×6×6 k-mesh, 8×8×8 k-mesh for the field's response in a reduced basis, spin-polarised): 5.3 min on 16 vCPUs (Intel Xeon).", "Together these used 99 vCPU-minutes."]}}